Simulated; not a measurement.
{"series": "F on S's site in different crystals", "what_changes": "the host, in order of its band gap", "about": "These values are gathered from the members' own records, and the series may have further members that aren't given here. A pair of members is compared in the methods that have both. The methods disagree on it if two put it in opposite orders, each by more than any stated margin, and it's otherwise too close to tell if one is within that margin. Signs are counted likewise. A percentage is null where the mean size is within the margin. Agreement between methods doesn't show that they're right.", "quantities": [{"quantity": "the donor level, at which it stops being positive, in eV below the conduction-band bottom", "methods_and_checks": ["Each member is one guest atom in a supercell at one k-point, corrected for the cell's size, and usually by a larger cell in r²SCAN, which in narrow gaps has four. With VASP its structures were searched for in PBEsol and relaxed in r²SCAN, with rVV10 where that is named. The hybrids HSE06 and DD-RSH-CAM, in our DFT code, start mainly from those and from each other's, and r²SCAN's levels are set against HSE06's band edges, so the three aren't independent. Spin–orbit coupling is left out. Where an element has several sites, members may be on different ones. A value that isn't settled is left out, and the members' own records have further doubts. On 104 measured levels r²SCAN was 14% of the gap off on average, which passed our mark. It missed on 3d metals on a site and in Ge. On 105 measured levels HSE06 was 13% of the gap off on average, which passed our mark. It missed on 3d metals on a site, on interstitials and in Ge. On 98 measured levels DD-RSH-CAM was 16% of the gap off on average, which passed our mark. It missed on 3d metals on a site, on interstitials, in Ge, on single acceptors, on interstitial hydrogen and on 3d metals. The tests of the method as it's run here weren't blind: the calculation, and our rules for which values count, were refined after results on those cases had been seen, though nothing was fitted to them. In earlier blind tests against measurement, all three passed our mark on hydrogen and missed it on single donors, and r²SCAN passed it on 3d metals and missed it on single acceptors. A level in the gap is never negative, so the tally of signs says nothing here."], "members": [{"member": "PbS (Fm-3m)", "note": "A hydrogen-like model gives it in each method.", "r²SCAN+rVV10": 0.0, "HSE06": 0.0, "DD-RSH-CAM": 0.0}, {"member": "MoS2 (P6_3/mmc)", "r²SCAN+rVV10": 0.69, "HSE06": 0.77, "DD-RSH-CAM": 0.82}, {"member": "MoS2 (R3m)", "r²SCAN+rVV10": 0.68, "HSE06": 0.75, "DD-RSH-CAM": 0.79}, {"member": "Ge4Se3S (P-1)", "note": "It is (+1/−1) in each method.", "r²SCAN+rVV10": 0.53, "HSE06": 0.43, "DD-RSH-CAM": 0.41}, {"member": "WS2 (P6_3/mmc)", "r²SCAN+rVV10": 0.75, "HSE06": 0.92, "DD-RSH-CAM": 0.92}, {"member": "Ge4SeS3 (P-1)", "note": "It is (+1/−1) in each method.", "r²SCAN+rVV10": 0.71, "HSE06": 0.62, "DD-RSH-CAM": 0.6}, {"member": "HfS2 (P-3m1)", "note": "A hydrogen-like model gives it in r²SCAN+rVV10. A spread carrier makes it less sure in HSE06. It isn't settled in DD-RSH-CAM.", "r²SCAN+rVV10": 0.02, "HSE06": 0.09}, {"member": "Sb2S3 (Pnma)", "note": "It is (+1/−1) in each method.", "r²SCAN+rVV10": 0.48, "HSE06": 0.39, "DD-RSH-CAM": 0.4}, {"member": "CdS (F-43m)", "note": "A hydrogen-like model gives it in each method.", "r²SCAN": 0.03, "HSE06": 0.03, "DD-RSH-CAM": 0.03}, {"member": "CdS (P6_3mc)", "note": "It is (+1/−1) in r²SCAN+rVV10 and DD-RSH-CAM. A hydrogen-like model gives it in HSE06.", "r²SCAN+rVV10": 0.2, "HSE06": 0.03, "DD-RSH-CAM": 0.17}, {"member": "Zn4SeS3 (P-43m)", "note": "It is (+1/−1) in each method.", "r²SCAN": 0.82, "HSE06": 0.72, "DD-RSH-CAM": 1.01}, {"member": "ZnS (F-43m)", "note": "It is (+1/−1) in each method.", "r²SCAN": 0.83, "HSE06": 0.74, "DD-RSH-CAM": 1.03}], "agreement": {"margin": 0.05, "all methods": {"on_each_member's_sign": {"agree": 8, "disagree": 0, "too_close_to_tell": 4}, "on_each_pair's_order": {"agree": 46, "disagree": 3, "too_close_to_tell": 14}}, "DD-RSH-CAM against HSE06": {"on_each_member's_sign": {"agree": 8, "disagree": 0, "too_close_to_tell": 3}, "on_each_pair's_order": {"agree": 43, "disagree": 2, "too_close_to_tell": 10}, "mean_difference": 0.0709, "mean_absolute_difference_as_percent_of_the_mean_size": 15.9, "mean_absolute_difference_in_changes_between_members_as_percent_of_their_mean_size": 31.3}, "r²SCAN+rVV10 against HSE06": {"on_each_member's_sign": {"agree": 6, "disagree": 0, "too_close_to_tell": 3}, "on_each_pair's_order": {"agree": 28, "disagree": 1, "too_close_to_tell": 7}, "mean_difference": 0.00667, "mean_absolute_difference_as_percent_of_the_mean_size": 21.0, "mean_absolute_difference_in_changes_between_members_as_percent_of_their_mean_size": 31.9}, "r²SCAN against HSE06": {"on_each_member's_sign": {"agree": 2, "disagree": 0, "too_close_to_tell": 1}, "on_each_pair's_order": {"agree": 2, "disagree": 0, "too_close_to_tell": 1}, "mean_difference": 0.0633, "mean_absolute_difference_as_percent_of_the_mean_size": 12.8, "mean_absolute_difference_in_changes_between_members_as_percent_of_their_mean_size": 14.1}}}, {"quantity": "the acceptor level, at which it turns negative, in eV above the valence-band top", "methods_and_checks": ["Each member is one guest atom in a supercell at one k-point, corrected for the cell's size, and usually by a larger cell in r²SCAN, which in narrow gaps has four. With VASP its structures were searched for in PBEsol and relaxed in r²SCAN, with rVV10 where that is named. The hybrids HSE06 and DD-RSH-CAM, in our DFT code, start mainly from those and from each other's, and r²SCAN's levels are set against HSE06's band edges, so the three aren't independent. Spin–orbit coupling is left out. Where an element has several sites, members may be on different ones. A value that isn't settled is left out, and the members' own records have further doubts. On 104 measured levels r²SCAN was 14% of the gap off on average, which passed our mark. It missed on 3d metals on a site and in Ge. On 105 measured levels HSE06 was 13% of the gap off on average, which passed our mark. It missed on 3d metals on a site, on interstitials and in Ge. On 98 measured levels DD-RSH-CAM was 16% of the gap off on average, which passed our mark. It missed on 3d metals on a site, on interstitials, in Ge, on single acceptors, on interstitial hydrogen and on 3d metals. The tests of the method as it's run here weren't blind: the calculation, and our rules for which values count, were refined after results on those cases had been seen, though nothing was fitted to them. In earlier blind tests against measurement, all three passed our mark on hydrogen and missed it on single donors, and r²SCAN passed it on 3d metals and missed it on single acceptors. A level in the gap is never negative, so the tally of signs says nothing here."], "members": [{"member": "PbS (Fm-3m)", "note": "None is counted, though there may be one, in each method."}, {"member": "MoS2 (P6_3/mmc)", "r²SCAN+rVV10": 1.35, "HSE06": 1.27, "DD-RSH-CAM": 1.28}, {"member": "MoS2 (R3m)", "r²SCAN+rVV10": 1.31, "HSE06": 1.2, "DD-RSH-CAM": 1.18}, {"member": "Ge4Se3S (P-1)", "note": "It is (+1/−1) in each method.", "r²SCAN+rVV10": 0.93, "HSE06": 1.03, "DD-RSH-CAM": 1.0}, {"member": "WS2 (P6_3/mmc)", "r²SCAN+rVV10": 1.31, "HSE06": 1.27, "DD-RSH-CAM": 1.29}, {"member": "Ge4SeS3 (P-1)", "note": "It is (+1/−1) in each method.", "r²SCAN+rVV10": 0.91, "HSE06": 1.02, "DD-RSH-CAM": 0.97}, {"member": "HfS2 (P-3m1)", "note": "None is counted, though there may be one, in r²SCAN+rVV10 and HSE06. It isn't settled in DD-RSH-CAM."}, {"member": "Sb2S3 (Pnma)", "note": "It is (+1/−1) in each method.", "r²SCAN+rVV10": 1.35, "HSE06": 1.45, "DD-RSH-CAM": 1.41}, {"member": "CdS (F-43m)", "note": "None was found in each method."}, {"member": "CdS (P6_3mc)", "note": "It is (+1/−1) in r²SCAN+rVV10 and DD-RSH-CAM. None was found in HSE06.", "r²SCAN+rVV10": 2.03, "DD-RSH-CAM": 2.64}, {"member": "Zn4SeS3 (P-43m)", "note": "It is (+1/−1) in each method.", "r²SCAN": 2.22, "HSE06": 2.32, "DD-RSH-CAM": 2.7}, {"member": "ZnS (F-43m)", "note": "It is (+1/−1) in each method.", "r²SCAN": 2.54, "HSE06": 2.64, "DD-RSH-CAM": 3.06}], "agreement": {"margin": 0.05, "all methods": {"on_each_member's_sign": {"agree": 9, "disagree": 0}, "on_each_pair's_order": {"agree": 27, "disagree": 0, "too_close_to_tell": 7}}, "HSE06 against DD-RSH-CAM": {"on_each_member's_sign": {"agree": 8, "disagree": 0}, "on_each_pair's_order": {"agree": 26, "disagree": 0, "too_close_to_tell": 2}, "mean_difference": -0.0863, "mean_absolute_difference_as_percent_of_the_mean_size": 7.5, "mean_absolute_difference_in_changes_between_members_as_percent_of_their_mean_size": 23.4}, "r²SCAN+rVV10 against DD-RSH-CAM": {"on_each_member's_sign": {"agree": 7, "disagree": 0}, "on_each_pair's_order": {"agree": 14, "disagree": 0, "too_close_to_tell": 7}, "mean_difference": -0.0829, "mean_absolute_difference_as_percent_of_the_mean_size": 10.4, "mean_absolute_difference_in_changes_between_members_as_percent_of_their_mean_size": 43.4}, "r²SCAN against DD-RSH-CAM": {"on_each_member's_sign": {"agree": 2, "disagree": 0}, "on_each_pair's_order": {"agree": 1, "disagree": 0}, "mean_difference": -0.5, "mean_absolute_difference_as_percent_of_the_mean_size": 17.4, "mean_absolute_difference_in_changes_between_members_as_percent_of_their_mean_size": 11.1}}}, {"quantity": "formation energy from the elements at 0 K, with the Fermi level in mid-gap, in eV", "methods_and_checks": ["The guest comes from its element at 0 K, and any atom that it replaces returns to its own, so no compound limits their chemical potentials. The Fermi level is in the middle of HSE06's gap, and each method has its own lowest charge there. The elements have r²SCAN's structures and magnetic orders in each method, but for weak moments and moves worth under 0.05 eV, and any change that r²SCAN found in a larger supercell is added in each. Unless it's noted otherwise, the r²SCAN and rev-vdW-DF2 values are VASP's, shifted by our DFT code's difference from it on single points in r²SCAN. The HSE06 value comes from the same code and supercells as its levels, with no dispersion forces. The rev-vdW-DF2 value comes from single points in VASP on r²SCAN's structures and spins, at each charge within 0.5 eV of the lowest in r²SCAN. HSE06's and rev-vdW-DF2's formation energies haven't been checked against measurements."], "members": [{"member": "PbS (Fm-3m)", "r²SCAN+rVV10": -2.05, "HSE06": -2.09, "rev-vdW-DF2": -1.93}, {"member": "MoS2 (P6_3/mmc)", "note": "The charge in mid-gap is +1 in r²SCAN+rVV10, 0 in HSE06, +1 in rev-vdW-DF2.", "r²SCAN+rVV10": -0.62, "HSE06": -0.37, "rev-vdW-DF2": -0.36}, {"member": "MoS2 (R3m)", "note": "The charge in mid-gap is +1 in r²SCAN+rVV10, 0 in HSE06, +1 in rev-vdW-DF2.", "r²SCAN+rVV10": -0.61, "HSE06": -0.37, "rev-vdW-DF2": -0.35}, {"member": "Ge4Se3S (P-1)", "r²SCAN+rVV10": -1.33, "HSE06": -1.43, "rev-vdW-DF2": -1.43}, {"member": "WS2 (P6_3/mmc)", "note": "The charge in mid-gap is +1 in r²SCAN+rVV10, 0 in HSE06, +1 in rev-vdW-DF2.", "r²SCAN+rVV10": -0.19, "HSE06": 0.06, "rev-vdW-DF2": 0.01}, {"member": "Ge4SeS3 (P-1)", "r²SCAN+rVV10": -1.31, "HSE06": -1.36, "rev-vdW-DF2": -1.42}, {"member": "HfS2 (P-3m1)", "r²SCAN+rVV10": -2.58, "HSE06": -2.59, "rev-vdW-DF2": -2.44}, {"member": "Sb2S3 (Pnma)", "r²SCAN+rVV10": -2.43, "HSE06": -2.44, "rev-vdW-DF2": -2.24}, {"member": "CdS (F-43m)", "r²SCAN": -1.78, "HSE06": -1.76, "rev-vdW-DF2": -1.72}, {"member": "CdS (P6_3mc)", "r²SCAN+rVV10": -1.69, "HSE06": -1.73, "rev-vdW-DF2": -1.7}, {"member": "Zn4SeS3 (P-43m)", "r²SCAN": -1.01, "HSE06": -1.06, "rev-vdW-DF2": -0.94}, {"member": "ZnS (F-43m)", "r²SCAN": -0.9, "HSE06": -0.95, "rev-vdW-DF2": -0.86}], "agreement": {"margin": 0.1, "all methods": {"on_each_member's_sign": {"agree": 11, "disagree": 0, "too_close_to_tell": 1}, "on_each_pair's_order": {"agree": 62, "disagree": 0, "too_close_to_tell": 4}}, "rev-vdW-DF2 against HSE06": {"on_each_member's_sign": {"agree": 11, "disagree": 0, "too_close_to_tell": 1}, "on_each_pair's_order": {"agree": 62, "disagree": 0, "too_close_to_tell": 4}, "mean_difference": 0.0592, "mean_absolute_difference_as_percent_of_the_mean_size": 5.7, "mean_absolute_difference_in_changes_between_members_as_percent_of_their_mean_size": 10.0}, "r²SCAN+rVV10 against HSE06": {"on_each_member's_sign": {"agree": 8, "disagree": 0, "too_close_to_tell": 1}, "on_each_pair's_order": {"agree": 34, "disagree": 0, "too_close_to_tell": 2}, "mean_difference": -0.0544, "mean_absolute_difference_as_percent_of_the_mean_size": 8.0, "mean_absolute_difference_in_changes_between_members_as_percent_of_their_mean_size": 14.0}, "r²SCAN against HSE06": {"on_each_member's_sign": {"agree": 3, "disagree": 0}, "on_each_pair's_order": {"agree": 3, "disagree": 0}, "mean_difference": 0.0267, "mean_absolute_difference_as_percent_of_the_mean_size": 3.2, "mean_absolute_difference_in_changes_between_members_as_percent_of_their_mean_size": 8.6}}}]}